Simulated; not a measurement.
{"formula": "Ca3BiO3Cl3", "space_group": "Pnma", "property": "large polarons", "method": {"name": "r²SCAN, by Fröhlich's model and Feynman's solution of it, from the band masses, the Born charges and the vibrations at Γ", "program": "dft", "known_error": "In our tests on six simple semiconductors and halides, the electrons' coupling lay within 20% of the value that follows from measurements in five (listed by Devreese, arXiv:cond-mat/0004497) and was half of it in CuCl (whose measured phonon we took from memory), and holes, edges of d or f bands and compounds of Pb, Bi or Po weren't tested."}, "notes": ["Spin–orbit coupling is left out. Where an edge is made of the levels of Bi, other than s levels, it can change that carrier's mass severalfold, and the other values change with the mass.", "Masses are in electron masses, at the polar phonons' energy from each band edge, and α is the Fröhlich coupling. The model leaves out short-range forces, which can trap a carrier whatever its α.", "Here k is in the reciprocal vectors of the cell that is given.", "The remaining notes are on the crystal's structure and ground state.", "With spin–orbit coupling a gap in r²SCAN is usually too narrow, so it needn't be nearer the real one than the gap without."], "caution": "The crystal's structure or ground state is in some doubt; see the notes after the results.", "values": {"electron_frohlich_coupling": 12.4, "electron_polaron_binding_meV": null, "electron_polaron_mass_m_e": null, "hole_frohlich_coupling": null, "hole_polaron_binding_meV": null, "hole_polaron_mass_m_e": null, "mean_longitudinal_polar_phonon_meV": 30}, "structure": {"cell": {"a": 6.43, "b": 10.67, "c": 11.619}, "sites": [["Ca", "4c", 0.1445, 0.25, -0.0015], ["Ca", "8d", 0.1386, 0.0764, 0.6154], ["Bi", "4c", 0.111, 0.25, 0.3729], ["O", "4c", 0.2908, 0.25, 0.523], ["O", "8d", 0.0812, 0.6176, 0.5477], ["Cl", "4c", 0.345, 0.25, 0.7914], ["Cl", "8d", 0.0413, 0.5277, 0.8441]], "relaxed_in": "r²SCAN", "starting_structure": "a calculated one from the Materials Cloud three-dimensional crystals database, as copied in the data set Massive Atomic Diversity"}, "ground_state": {"method": "r²SCAN", "program": "dft", "energy_above_hull_meV_per_atom": 0, "magnetic_order": "none"}, "notes_on_the_results": {"notes": ["ε∞ is 3.42 and ε₀ is 17.2, and 1/ε∞ − 1/ε₀, as a mean over directions, is 0.226. The longitudinal polar modes that screen most lie between 7 and 72 meV. One mean stands for them only roughly.", "Electrons, at a point near k = (0.12, 0.5, 0.5): the conductivity mass is 6.9, and α uses ⟨√m⟩² = 5.8, over 2 bands. Summed over the polar modes, α is 12.36, and with a mean phonon of 31 meV the length √(ħ/2mω) is 4.6 Å. The polaron is bound by 583 meV, and its mass is 2700. With the band's anisotropy, the coupling adds to the polaron's mass, to first order, as α = 14.34 would in a round band. The bands' mixing, which is left out, would make the polaron heavier. By direction and band, the masses run from about 2.4 to 19 or more, so one mass stands for them only roughly. The polaron's binding and mass count as no value, since so strongly coupled a carrier may well trap itself and hop, which a large polaron's model doesn't describe.", "Holes, at a point near k = (0.17, 0, 0): the conductivity mass is 5.5, and α uses ⟨√m⟩² = 4.2. Summed over the polar modes, α is 10.70, and with a mean phonon of 30 meV the length √(ħ/2mω) is 5.5 Å. The polaron is bound by 455 meV, and its mass is 880. The polaron's binding and mass are unsure, since so strongly coupled a carrier may well trap itself and hop, which a large polaron's model doesn't describe. None of these numbers for the holes counts as a value, since in r²SCAN another valley at the zone-boundary point k = (0, 0.5, 0.5), or a flat stretch of the band, lies within 0.05 eV of their edge, and the model leaves that out.", "Each band within 0.12 eV of an edge is calculated out to 0.4 Å⁻¹ from it, and interpolated smoothly between the calculated directions. The conductivity mass is from the carriers' mean squared speed in those bands, by Boltzmann's weights. Their kT is set to two fifths of the phonons' energy, so that a parabolic band's current would be carried at that energy.", "For the coupling and the range of masses, a band is taken as a parabola in each direction, which understates α and the polaron's mass where it flattens further out. Where it doesn't reach the phonons' energy, the parabola is fitted where it comes nearest to that, and is rough. In the coupling, a split-off band counts by its Boltzmann factor at 300 K, or is left out if it's over 0.04 eV away and flat in some direction. A polaron's mass is the conductivity mass times the factor that Feynman's whole solution gives for the ellipsoid that best fits its band.", "The remaining notes are on the crystal's structure and ground state.", "The ground state's band edges weren't searched for again with spin–orbit coupling, so its gap with that may be too wide.", "Without spin–orbit coupling, a wide gap in r²SCAN of an oxide of Bi is typically within about 10% of the measured edge of absorption."]}, "run_times": {"this_property": ["r²SCAN DFPT Γ-point phonons, permittivity and Born charges with their ground state (40 atoms, 12 k-points, further k-points of its own for the field's response): 3.3 min on 16 vCPUs (Intel Xeon).", "r²SCAN single point with band energies, 5 runs (40 atoms, 12 k-points): from 15 s (bands at 4 k-points) to 1.7 min (bands at 98 k-points) on 16 vCPUs (Intel Xeon), summing to 4.3 min.", "r²SCAN single point with band energies (40 atoms, 12 k-points, bands at 1 k-point): 61 s on 4 vCPUs (Intel Xeon).", "Together these used 2.1 vCPU-hours."]}}